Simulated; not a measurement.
{"material": "amorphous SiO₂/largely crystalline HfO₂ with an oxide layer of 75% Mg and 25% Ge", "family": "dipole layers between amorphous silica and largely crystalline hafnia", "design": {"dopant": "Ge", "codopant": "Mg", "share": 75}, "added_cations_1e14_per_cm2": {"Ge": 1.81, "Mg": 5.44}, "method": "Learned potentials made this structure. NEP89 quenched the two films, and PET-MAD relaxed them, and then, with every mass set to 25 u, melted the middle of the stack at 5000 K, held it at 3200 K for 4.5 ps, cooled it to 1400 K in 9 ps and then to 100 K, and relaxed it. r²SCAN at 500 eV (PAW, Γ point, dipole correction) then relaxed it for up to 12 steps, towards 0.12 eV/Å. Atoms tagged 0 stayed where the potentials put them, and those tagged 2 moved as one body. The undoped stacks' and crystalline oxides' values were calculated beforehand in the DFT code, with the same PAW files. A threshold shift is the vacuum step of a blank, which is the same stack with a layer of HfO₂, less this stack's.", "check_against_measurements": "This method missed its check: for six elements, differences between mean shifts were 0.32 V off, where 0.25 was allowed and predicting no change gives 0.44. That supports a large change's direction, and not its size. The other quantities are unchecked. No measured shift was compared for Ge.", "limits": "There is no silicon channel, gate metal or fixed charge, and the layer was put at the interface by hand. The potentials have no explicit long-range electrostatics. PET-MAD's energies favour large dipoles more than r²SCAN's do, so it probably exaggerates differences between layers. The slab's free faces can set its gap. The melt's height is fixed by an assumed volume for each oxide, which the added thickness mostly repeats.", "note": "This is one small glass. Its step scatters from glass to glass by 0.6 to 1.2 V, depending on the layer, so only the mean of many is a prediction. A state's shares are as the DFT code divides it among the atoms, and another division would give other shares.", "zero_of_the_shifts": "The blank only adds HfO₂ to HfO₂, which should shift nothing, yet its vacuum step lies 0.26 ± 0.05 V from that of the stack with no layer, for an unknown cause. So the zero of these shifts is unsure by about that much, and those from the blank were mostly more negative than the measured ones.", "threshold_shift_of_all_cells_V": {"mean": -0.305, "standard_error": 0.086, "cells": 127, "mean_from_the_stack_with_no_layer": -0.042}, "r2SCAN": {"vacuum_step_hafnia_less_silica_eV": -1.797, "slab_gap_eV": 3.914, "highest_filled_state_shares": {"Si": 0.03, "O": 0.95, "Hf": 0.0, "Ge": 0.0, "Mg": 0.02}, "lowest_empty_state_shares": {"Si": 0.0, "O": 0.4, "Hf": 0.6, "Ge": 0.0, "Mg": 0.0}, "threshold_shift_V": 0.181, "largest_force_left_eV_per_angstrom": 0.098, "dopants": {"Ge": {"effective_coordination_number": 3.94, "oxygen_bond_angstrom": 1.75, "share_of_its_oxygens_on_Si": 0.25, "share_of_its_oxygens_on_Hf": 0.5}, "Mg": {"effective_coordination_number": 4.26, "oxygen_bond_angstrom": 2.007, "share_of_its_oxygens_on_Si": 0.43, "share_of_its_oxygens_on_Hf": 0.52}}, "Si_O_Si_bridges": 44, "oxygens_on_one_Si": 9, "O_O_bonds": 0}, "structure_from_the_learned_potentials": {"cell_angstrom": [10.5, 10.5, 28.0], "elements": "Si O Si O O O O O O Si O O O O Si Si O Si O Si O O O O Si O Si Si O O Si O O Si Si Si O O O Si O Si O O O Si Si Si Si O O O O O O O O O O O Si Si O O Si O O Si O O O O Hf O O O O O O O O O O O Hf Hf Hf O Hf O O O O O Hf Hf O O Hf O Hf O O O Hf O O O O Hf Hf O O Hf O O O O Hf Hf O O Hf Hf O O Hf O O Hf O O O Hf Hf O O O Hf O Hf O Hf O O O O Ge O Mg O Mg Mg O O Mg Ge Mg O Mg O O", "tags": "111010101100101011100001100001100000100110101101111001101110001000011100111121222112111212221112212122221211222122212111211211122111122112212222111111111111111111", "positions_angstrom": [[6.167, 6.605, 11.164], [10.406, 0.725, 10.039], [3.623, 6.663, 13.036], [9.895, 1.526, 6.057], [7.653, 1.679, 14.219], [2.95, 8.216, 5.335], [4.59, 6.618, 11.731], [3.954, 6.67, 8.76], [5.516, 0.496, 10.28], [10.098, 0.404, 11.62], [7.539, 0.433, 5.288], [5.524, 9.154, 5.26], [9.858, 9.379, 12.076], [8.316, 4.594, 7.7], [6.336, 9.611, 10.821], [4.426, 3.384, 8.583], [1.942, 2.899, 13.236], [7.17, 4.746, 8.902], [1.764, 2.409, 10.491], [0.412, 2.685, 6.6], [1.203, 8.597, 7.246], [1.874, 0.763, 8.224], [1.94, 2.366, 6.184], [7.904, 4.02, 10.176], [8.307, 4.888, 11.524], [10.326, 4.081, 6.035], [7.068, 9.426, 5.73], [8.041, 10.284, 8.33], [0.317, 2.795, 8.229], [5.206, 8.632, 10.02], [2.149, 1.87, 12.005], [9.375, 7.399, 7.28], [2.1, 6.208, 6.829], [9.219, 7.242, 5.663], [4.06, 9.236, 5.989], [2.875, 1.327, 7.034], [1.048, 0.715, 12.359], [3.12, 4.274, 8.254], [8.546, 5.795, 5.338], [7.351, 1.215, 12.733], [6.936, 8.026, 11.458], [1.636, 7.568, 6.056], [9.233, 6.168, 11.161], [5.764, 4.244, 8.229], [6.253, 2.266, 12.07], [5.034, 1.778, 11.12], [8.265, 1.59, 6.165], [4.027, 8.272, 9.009], [1.395, 7.515, 10.194], [4.582, 2.989, 10.138], [7.746, 9.788, 9.855], [0.289, 7.352, 5.13], [3.415, 0.221, 5.99], [6.623, 6.158, 9.625], [2.58, 8.552, 9.758], [9.588, 9.929, 7.994], [8.823, 1.321, 11.968], [3.691, 1.401, 11.991], [6.725, 10.241, 12.346], [7.849, 1.303, 7.744], [10.303, 8.498, 8.044], [2.657, 5.803, 8.304], [1.528, 6.084, 9.421], [7.112, 9.356, 7.362], [8.732, 4.411, 6.156], [4.313, 8.902, 7.541], [8.168, 8.371, 5.129], [0.952, 1.681, 9.253], [2.77, 8.012, 13.427], [10.47, 8.139, 9.604], [4.19, 2.051, 7.68], [7.878, 3.098, 5.664], [4.439, 9.866, 17.479], [0.995, 4.406, 15.352], [0.922, 6.025, 19.118], [5.837, 5.934, 16.957], [0.858, 4.235, 22.87], [0.914, 0.966, 19.119], [4.359, 4.235, 22.87], [0.859, 9.484, 22.871], [9.611, 1.826, 20.861], [4.341, 0.657, 19.245], [2.577, 8.82, 17.324], [7.859, 9.483, 22.87], [5.968, 7.389, 15.529], [2.709, 7.93, 15.475], [6.191, 7.192, 18.787], [4.36, 9.483, 22.871], [2.56, 7.418, 18.819], [6.11, 9.801, 21.051], [6.108, 1.828, 20.861], [9.61, 9.8, 21.05], [2.822, 0.746, 17.13], [3.763, 4.013, 15.473], [0.851, 4.938, 17.308], [2.608, 8.333, 22.442], [4.356, 7.043, 22.808], [2.617, 6.306, 16.928], [9.61, 3.084, 22.443], [9.453, 9.0, 17.306], [4.36, 5.668, 21.34], [7.862, 4.234, 22.871], [7.862, 7.042, 22.811], [4.361, 1.794, 22.818], [9.54, 7.546, 18.757], [2.609, 4.552, 21.052], [4.433, 8.417, 18.929], [10.403, 6.777, 14.098], [9.61, 4.548, 21.048], [6.11, 3.083, 22.444], [9.61, 8.332, 22.442], [7.941, 0.664, 19.224], [0.86, 7.042, 22.815], [4.361, 0.421, 21.345], [2.604, 7.079, 20.857], [4.26, 5.862, 19.136], [0.86, 1.793, 22.817], [0.815, 8.595, 18.948], [4.136, 4.713, 17.341], [0.706, 9.955, 17.221], [2.611, 1.831, 20.863], [6.3, 8.478, 17.167], [9.487, 1.948, 18.629], [2.61, 3.085, 22.446], [9.972, 1.046, 16.983], [10.005, 3.796, 18.084], [2.748, 1.906, 18.694], [6.111, 4.551, 21.053], [6.11, 7.076, 20.859], [6.202, 1.824, 18.736], [7.778, 8.406, 19.182], [7.647, 2.96, 18.108], [9.789, 6.392, 16.958], [7.861, 0.418, 21.344], [0.859, 5.67, 21.341], [7.855, 5.884, 19.085], [8.465, 4.767, 15.51], [7.86, 1.792, 22.813], [0.861, 0.421, 21.344], [6.097, 0.51, 17.275], [7.862, 5.668, 21.342], [9.613, 7.076, 20.859], [6.11, 8.333, 22.441], [2.611, 9.804, 21.054], [1.155, 7.269, 11.722], [4.685, 3.079, 18.304], [6.875, 5.47, 12.117], [2.422, 4.11, 14.384], [1.112, 9.118, 15.306], [0.216, 5.688, 12.457], [4.482, 6.55, 14.432], [0.718, 8.534, 13.281], [8.22, 4.686, 17.531], [2.539, 5.412, 13.142], [2.322, 3.752, 17.966], [8.888, 8.077, 11.0], [9.161, 6.368, 15.223], [7.718, 9.814, 17.7], [7.807, 7.426, 14.915], [8.671, 3.272, 14.288], [4.45, 8.893, 15.591], [9.231, 4.185, 12.661]]}, "structure_after_r2SCAN": {"cell_angstrom": [10.5, 10.5, 28.0], "elements": "Si O Si O O O O O O Si O O O O Si Si O Si O Si O O O O Si O Si Si O O Si O O Si Si Si O O O Si O Si O O O Si Si Si Si O O O O O O O O O O O Si Si O O Si O O Si O O O O Hf O O O O O O O O O O O Hf Hf Hf O Hf O O O O O Hf Hf O O Hf O Hf O O O Hf O O O O Hf Hf O O Hf O O O O Hf Hf O O Hf Hf O O Hf O O Hf O O O Hf Hf O O O Hf O Hf O Hf O O O O Ge O Mg O Mg Mg O O Mg Ge Mg O Mg O O", "tags": "111010101100101011100001100001100000100110101101111001101110001000011100111121222112111212221112212122221211222122212111211211122111122112212222111111111111111111", "positions_angstrom": [[6.283, 6.598, 11.105], [10.426, 0.737, 10.041], [3.796, 6.736, 12.912], [9.895, 1.526, 6.057], [7.672, 1.69, 14.2], [2.95, 8.216, 5.335], [4.71, 6.603, 11.596], [3.954, 6.67, 8.76], [5.588, 0.513, 10.236], [10.113, 0.435, 11.619], [7.539, 0.433, 5.288], [5.524, 9.154, 5.26], [9.932, 9.402, 12.067], [8.316, 4.594, 7.7], [6.374, 9.617, 10.798], [4.426, 3.384, 8.583], [2.118, 2.983, 13.149], [7.185, 4.728, 8.884], [1.786, 2.432, 10.46], [0.412, 2.685, 6.6], [1.203, 8.597, 7.246], [1.874, 0.763, 8.224], [1.94, 2.366, 6.184], [7.917, 3.996, 10.157], [8.394, 4.872, 11.472], [10.326, 4.081, 6.035], [7.068, 9.426, 5.73], [8.041, 10.284, 8.33], [0.317, 2.795, 8.229], [5.242, 8.652, 10.0], [2.189, 1.892, 11.963], [9.375, 7.399, 7.28], [2.1, 6.208, 6.829], [9.219, 7.242, 5.663], [4.06, 9.236, 5.989], [2.875, 1.327, 7.034], [1.03, 0.822, 12.382], [3.12, 4.274, 8.254], [8.546, 5.795, 5.338], [7.343, 1.212, 12.723], [7.006, 8.03, 11.425], [1.636, 7.568, 6.056], [9.315, 6.15, 11.101], [5.764, 4.244, 8.229], [6.226, 2.253, 12.083], [5.043, 1.757, 11.091], [8.265, 1.59, 6.165], [4.056, 8.271, 9.005], [1.427, 7.537, 10.157], [4.589, 2.988, 10.138], [7.783, 9.794, 9.856], [0.289, 7.352, 5.13], [3.415, 0.221, 5.99], [6.705, 6.169, 9.57], [2.61, 8.573, 9.737], [9.588, 9.929, 7.994], [8.8, 1.307, 11.939], [3.692, 1.307, 11.91], [6.717, 10.232, 12.344], [7.849, 1.303, 7.744], [10.303, 8.498, 8.044], [2.657, 5.803, 8.304], [1.527, 6.092, 9.41], [7.112, 9.356, 7.362], [8.732, 4.411, 6.156], [4.313, 8.902, 7.541], [8.168, 8.371, 5.129], [0.963, 1.688, 9.245], [2.97, 8.114, 13.222], [10.495, 8.155, 9.6], [4.19, 2.051, 7.68], [7.878, 3.098, 5.664], [4.811, 10.123, 17.202], [1.304, 4.515, 15.266], [1.301, 6.282, 18.921], [6.146, 6.185, 16.718], [1.248, 4.49, 22.637], [1.308, 1.176, 18.887], [4.749, 4.49, 22.637], [1.248, 9.739, 22.638], [10.0, 2.081, 20.628], [4.722, 0.886, 19.005], [2.94, 9.081, 17.094], [8.249, 9.738, 22.637], [6.272, 7.608, 15.279], [3.058, 8.152, 15.268], [6.542, 7.43, 18.533], [4.75, 9.739, 22.637], [2.935, 7.675, 18.589], [6.5, 10.056, 20.818], [6.497, 2.083, 20.628], [10.0, 10.056, 20.817], [3.233, 1.016, 16.866], [4.073, 4.139, 15.296], [1.216, 5.149, 17.164], [2.998, 8.588, 22.208], [4.746, 7.299, 22.575], [2.962, 6.539, 16.728], [10.0, 3.339, 22.21], [9.811, 9.191, 17.045], [4.75, 5.924, 21.107], [8.251, 4.49, 22.638], [8.252, 7.297, 22.578], [4.75, 2.049, 22.584], [9.89, 7.777, 18.533], [2.999, 4.808, 20.819], [4.814, 8.664, 18.662], [10.671, 6.79, 13.986], [10.0, 4.803, 20.815], [6.5, 3.339, 22.211], [10.0, 8.588, 22.209], [8.322, 0.869, 18.991], [1.249, 7.297, 22.582], [4.751, 0.677, 21.112], [2.993, 7.334, 20.624], [4.642, 6.108, 18.912], [1.25, 2.048, 22.583], [1.17, 8.828, 18.701], [4.501, 4.934, 17.115], [1.044, 10.154, 16.971], [3.001, 2.086, 20.63], [6.675, 8.699, 16.885], [9.879, 2.141, 18.414], [2.999, 3.341, 22.212], [10.337, 1.266, 16.745], [10.408, 4.002, 17.988], [3.137, 2.132, 18.451], [6.5, 4.806, 20.82], [6.5, 7.332, 20.626], [6.586, 2.045, 18.498], [8.133, 8.643, 18.925], [8.052, 3.16, 17.909], [10.06, 6.525, 16.8], [8.25, 0.674, 21.11], [1.249, 5.926, 21.108], [8.207, 6.119, 18.888], [8.717, 4.837, 15.403], [8.249, 2.047, 22.58], [1.251, 0.676, 21.111], [6.479, 0.744, 17.033], [8.252, 5.923, 21.108], [10.002, 7.332, 20.626], [6.499, 8.589, 22.208], [3.0, 10.06, 20.82], [1.219, 7.29, 11.682], [5.083, 3.31, 18.063], [6.982, 5.483, 12.084], [2.686, 4.185, 14.264], [1.409, 9.275, 15.099], [0.335, 5.67, 12.357], [4.686, 6.734, 14.303], [0.876, 8.578, 13.195], [8.639, 4.885, 17.416], [2.753, 5.48, 13.038], [2.713, 4.003, 17.812], [8.968, 8.076, 11.013], [9.412, 6.418, 15.08], [8.087, 10.033, 17.424], [8.107, 7.504, 14.685], [8.712, 3.283, 14.228], [4.782, 9.139, 15.326], [9.323, 4.158, 12.595]]}, "run_times": ["melt and quench of 2 cells with the learned potential PET-MAD, 64 runs (162 atoms): 1,965 to 5,062 s each on 4 vCPUs (AMD EPYC, Intel Xeon).", "r²SCAN relaxation, 128 runs (162 atoms): 95 to 1,274 s each on 16 vCPUs (AMD EPYC, Intel Xeon).", "HSE06 single point, 3 runs (162 atoms): 422 to 584 s each on 16 vCPUs (AMD EPYC)."]}